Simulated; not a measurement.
{"material": "amorphous SiO₂/largely crystalline HfO₂ with an oxide layer of 75% Be and 25% Ca", "family": "dipole layers between amorphous silica and largely crystalline hafnia", "design": {"dopant": "Be", "codopant": "Ca", "share": 25}, "added_cations_1e14_per_cm2": {"Be": 5.44, "Ca": 1.81}, "method": "Learned potentials made this structure. NEP89 quenched the two films, and PET-MAD relaxed them, and then, with every mass set to 25 u, melted the middle of the stack at 5000 K, held it at 3200 K for 4.5 ps, cooled it to 1400 K in 9 ps and then to 100 K, and relaxed it. r²SCAN at 500 eV (PAW, Γ point, dipole correction) then relaxed it for up to 12 steps, towards 0.12 eV/Å. Atoms tagged 0 stayed where the potentials put them, and those tagged 2 moved as one body. The undoped stacks' and crystalline oxides' values were calculated beforehand in the DFT code, with the same PAW files. A threshold shift is the vacuum step of a blank, which is the same stack with a layer of HfO₂, less this stack's.", "check_against_measurements": "This method missed its check: for six elements, differences between mean shifts were 0.32 V off, where 0.25 was allowed and predicting no change gives 0.44. That supports a large change's direction, and not its size. The other quantities are unchecked. No measured shift was compared for Be. No measured shift was compared for Ca.", "limits": "There is no silicon channel, gate metal or fixed charge, and the layer was put at the interface by hand. The potentials have no explicit long-range electrostatics. PET-MAD's energies favour large dipoles more than r²SCAN's do, so it probably exaggerates differences between layers. The slab's free faces can set its gap. The melt's height is fixed by an assumed volume for each oxide, which the added thickness mostly repeats.", "note": "This is one small glass. Its step scatters from glass to glass by 0.6 to 1.2 V, depending on the layer, so only the mean of many is a prediction. A state's shares are as the DFT code divides it among the atoms, and another division would give other shares.", "zero_of_the_shifts": "The blank only adds HfO₂ to HfO₂, which should shift nothing, yet its vacuum step lies 0.26 ± 0.05 V from that of the stack with no layer, for an unknown cause. So the zero of these shifts is unsure by about that much, and those from the blank were mostly more negative than the measured ones. This layer's mean shift is negative from the blank and positive from the stack with no layer, so the calculation doesn't show which way it moves a threshold.", "threshold_shift_of_all_cells_V": {"mean": -0.222, "standard_error": 0.069, "cells": 128, "mean_from_the_stack_with_no_layer": 0.042}, "r2SCAN": {"vacuum_step_hafnia_less_silica_eV": -1.016, "slab_gap_eV": 4.444, "highest_filled_state_shares": {"O": 0.95, "Si": 0.0, "Hf": 0.04, "Ca": 0.0, "Be": 0.0}, "lowest_empty_state_shares": {"O": 0.39, "Si": 0.0, "Hf": 0.6, "Ca": 0.0, "Be": 0.0}, "threshold_shift_V": -0.838, "largest_force_left_eV_per_angstrom": 0.09, "dopants": {"Be": {"effective_coordination_number": 3.29, "oxygen_bond_angstrom": 1.59, "share_of_its_oxygens_on_Si": 0.38, "share_of_its_oxygens_on_Hf": 0.69}, "Ca": {"effective_coordination_number": 5.78, "oxygen_bond_angstrom": 2.352, "share_of_its_oxygens_on_Si": 0.75, "share_of_its_oxygens_on_Hf": 0.67}}, "Si_O_Si_bridges": 40, "oxygens_on_one_Si": 16, "O_O_bonds": 0}, "structure_from_the_learned_potentials": {"cell_angstrom": [10.5, 10.5, 28.0], "elements": "O O O O O O O O O O Si O O Si O Si O Si Si Si O O Si O Si Si O O O O O O O O O Si Si Si Si O O O O Si Si Si Si O O O O O O Si O Si Si Si O Si Si O O O Si O O O O O O O Hf O O Hf O O O Hf Hf O Hf O Hf Hf Hf Hf O Hf O O Hf O O O Hf Hf Hf O O O O O O O O O O O O Hf Hf O Hf Hf O O O Hf O O Hf O O O O O Hf O O O O O O Hf O O Hf O O O O Hf Ca Be O O O Be O O Be O Ca Be Be O O Be", "tags": "0000001010011001100101110011100000010111111100110101001010111010101111111112112222111122112121221122222111122212112212111111212121221221221122221111111111111111", "positions_angstrom": [[5.554, 1.892, 6.376], [6.562, 4.452, 5.867], [10.26, 9.547, 7.813], [0.335, 1.472, 8.932], [4.855, 10.169, 7.74], [3.696, 0.195, 5.399], [7.278, 7.354, 14.64], [0.95, 10.071, 5.486], [5.617, 6.415, 12.784], [6.982, 8.707, 7.841], [5.445, 3.518, 6.67], [10.111, 7.137, 13.449], [3.519, 9.501, 10.122], [2.313, 3.588, 6.303], [0.058, 5.784, 8.078], [3.437, 7.892, 9.744], [5.763, 9.124, 13.462], [0.138, 5.9, 6.464], [1.889, 1.726, 8.535], [5.835, 7.564, 13.926], [4.656, 7.613, 8.645], [2.036, 7.359, 9.136], [1.082, 9.759, 11.892], [8.039, 3.966, 9.966], [2.177, 0.62, 5.859], [10.296, 10.442, 9.141], [6.677, 3.062, 12.015], [4.78, 1.123, 11.569], [7.33, 0.522, 11.805], [8.821, 9.131, 5.782], [3.919, 3.954, 6.212], [5.776, 3.847, 8.26], [0.394, 7.495, 6.114], [2.238, 0.575, 7.468], [6.264, 9.827, 5.6], [6.174, 1.549, 12.299], [7.304, 8.705, 6.227], [3.461, 0.499, 10.84], [0.874, 6.227, 9.453], [10.377, 1.99, 14.226], [8.742, 10.491, 9.662], [6.038, 5.524, 10.254], [1.75, 8.42, 12.436], [2.242, 4.811, 11.88], [7.601, 5.665, 6.31], [6.919, 4.729, 9.064], [7.598, 9.908, 10.651], [10.422, 4.314, 14.516], [7.612, 5.646, 7.932], [3.938, 7.074, 11.02], [9.173, 5.46, 5.863], [10.331, 10.157, 12.807], [2.057, 3.175, 7.851], [10.387, 9.056, 6.27], [1.68, 0.128, 15.078], [5.102, 0.3, 6.256], [4.917, 5.841, 11.415], [5.566, 8.991, 8.606], [1.589, 5.086, 10.371], [2.721, 1.289, 15.613], [8.049, 3.857, 11.606], [7.103, 7.134, 5.773], [4.53, 7.482, 14.98], [1.957, 2.213, 5.437], [0.095, 3.252, 13.244], [1.336, 4.87, 5.953], [6.143, 9.615, 9.985], [8.119, 5.314, 12.321], [3.88, 4.597, 11.664], [10.199, 6.865, 10.34], [2.917, 1.576, 9.772], [6.298, 1.239, 13.902], [0.385, 3.153, 16.194], [5.943, 1.769, 16.72], [8.261, 6.367, 18.961], [1.228, 7.08, 21.068], [8.243, 1.72, 18.869], [6.879, 3.799, 18.026], [8.228, 5.714, 22.544], [9.978, 4.415, 22.173], [4.73, 1.83, 21.071], [4.73, 5.711, 22.54], [10.058, 5.52, 18.435], [6.553, 7.081, 17.101], [2.674, 10.453, 18.557], [10.127, 0.071, 14.734], [6.476, 9.663, 22.17], [6.481, 4.418, 22.171], [10.021, 6.57, 16.761], [6.276, 0.408, 18.262], [6.477, 8.191, 20.778], [9.319, 3.887, 17.423], [1.227, 1.829, 21.072], [3.086, 6.466, 16.795], [1.227, 8.52, 22.593], [8.226, 0.462, 22.548], [9.057, 7.018, 11.862], [7.861, 8.669, 16.33], [9.976, 9.665, 22.171], [2.979, 2.94, 20.787], [9.978, 2.941, 20.785], [8.225, 8.52, 22.59], [4.732, 3.271, 22.598], [4.705, 9.646, 18.702], [1.229, 6.769, 18.827], [4.65, 6.837, 18.926], [1.296, 4.315, 17.774], [4.725, 0.461, 22.543], [9.978, 8.19, 20.781], [2.978, 8.192, 20.781], [6.042, 9.564, 16.545], [8.228, 7.079, 21.066], [4.712, 8.148, 17.285], [8.011, 8.576, 11.426], [4.727, 7.079, 21.066], [2.979, 4.415, 22.173], [0.85, 9.44, 18.373], [1.229, 5.71, 22.542], [1.481, 3.444, 12.427], [6.379, 5.642, 18.499], [4.08, 0.947, 14.834], [5.016, 1.842, 19.01], [1.081, 7.967, 16.878], [2.901, 8.989, 17.042], [8.229, 3.272, 22.598], [8.15, 9.751, 18.06], [9.975, 5.662, 20.586], [1.818, 7.607, 14.947], [8.228, 1.828, 21.073], [10.117, 1.321, 16.642], [1.227, 3.268, 22.601], [2.97, 0.413, 20.587], [3.031, 1.216, 17.186], [2.978, 5.664, 20.587], [9.974, 0.412, 20.588], [9.922, 0.391, 18.434], [4.728, 8.519, 22.594], [6.475, 0.413, 20.587], [2.925, 5.323, 18.413], [2.164, 2.791, 15.44], [1.225, 0.46, 22.545], [6.48, 5.663, 20.583], [6.481, 2.942, 20.784], [2.976, 9.666, 22.171], [8.941, 5.852, 14.871], [3.106, 6.856, 15.297], [9.4, 3.151, 12.137], [2.367, 0.32, 12.041], [8.086, 10.019, 14.776], [5.48, 1.373, 15.29], [2.018, 5.921, 12.982], [4.564, 4.323, 18.063], [8.176, 3.05, 18.057], [9.986, 9.034, 16.125], [3.325, 9.416, 13.913], [5.437, 2.953, 17.903], [1.25, 7.217, 13.418], [0.673, 9.756, 10.315], [1.138, 1.42, 19.024], [6.84, 10.205, 13.868]]}, "structure_after_r2SCAN": {"cell_angstrom": [10.5, 10.5, 28.0], "elements": "O O O O O O O O O O Si O O Si O Si O Si Si Si O O Si O Si Si O O O O O O O O O Si Si Si Si O O O O Si Si Si Si O O O O O O Si O Si Si Si O Si Si O O O Si O O O O O O O Hf O O Hf O O O Hf Hf O Hf O Hf Hf Hf Hf O Hf O O Hf O O O Hf Hf Hf O O O O O O O O O O O O Hf Hf O Hf Hf O O O Hf O O Hf O O O O O Hf O O O O O O Hf O O Hf O O O O Hf Ca Be O O O Be O O Be O Ca Be Be O O Be", "tags": "0000001010011001100101110011100000010111111100110101001010111010101111111112112222111122112121221122222111122212112212111111212121221221221122221111111111111111", "positions_angstrom": [[5.554, 1.892, 6.376], [6.562, 4.452, 5.867], [10.26, 9.547, 7.813], [0.335, 1.472, 8.932], [4.855, 10.169, 7.74], [3.696, 0.195, 5.399], [7.224, 7.05, 14.474], [0.95, 10.071, 5.486], [5.578, 6.15, 12.704], [6.982, 8.707, 7.841], [5.445, 3.518, 6.67], [10.036, 6.871, 13.412], [3.514, 9.429, 10.11], [2.313, 3.588, 6.303], [0.058, 5.784, 8.078], [3.425, 7.831, 9.73], [5.698, 8.863, 13.372], [0.138, 5.9, 6.464], [1.889, 1.726, 8.535], [5.763, 7.304, 13.824], [4.656, 7.613, 8.645], [2.022, 7.294, 9.136], [1.038, 9.555, 11.8], [8.001, 3.871, 9.906], [2.177, 0.62, 5.859], [10.296, 10.442, 9.141], [6.682, 2.857, 11.982], [4.752, 0.986, 11.566], [7.348, 0.333, 11.832], [8.821, 9.131, 5.782], [3.919, 3.954, 6.212], [5.776, 3.847, 8.26], [0.394, 7.495, 6.114], [2.238, 0.575, 7.468], [6.264, 9.827, 5.6], [6.166, 1.346, 12.281], [7.304, 8.705, 6.227], [3.408, 0.407, 10.848], [0.857, 6.177, 9.464], [10.267, 1.687, 13.987], [8.752, 10.464, 9.678], [6.04, 5.503, 10.217], [1.675, 8.174, 12.283], [2.228, 4.634, 11.818], [7.601, 5.665, 6.31], [6.919, 4.729, 9.064], [7.614, 9.798, 10.615], [10.351, 4.025, 14.331], [7.612, 5.646, 7.932], [3.91, 6.968, 10.988], [9.173, 5.46, 5.863], [10.222, 9.848, 12.656], [2.057, 3.175, 7.851], [10.387, 9.056, 6.27], [1.573, -0.153, 14.851], [5.102, 0.3, 6.256], [4.859, 5.703, 11.327], [5.566, 8.991, 8.606], [1.557, 5.003, 10.348], [2.606, 1.024, 15.345], [8.034, 3.658, 11.526], [7.103, 7.134, 5.773], [4.414, 7.156, 14.804], [1.957, 2.213, 5.437], [0.07, 2.98, 13.065], [1.336, 4.87, 5.953], [6.138, 9.624, 9.967], [8.108, 5.083, 12.298], [3.851, 4.435, 11.523], [10.171, 6.754, 10.381], [2.883, 1.518, 9.798], [6.287, 0.975, 13.868], [0.264, 2.81, 15.979], [5.82, 1.3, 16.554], [8.055, 5.921, 18.727], [1.053, 6.574, 20.796], [8.132, 1.263, 18.573], [6.696, 3.298, 17.823], [8.052, 5.208, 22.272], [9.803, 3.909, 21.901], [4.555, 1.325, 20.799], [4.555, 5.206, 22.268], [9.836, 5.17, 18.149], [6.412, 6.56, 16.849], [2.656, 10.118, 18.274], [10.026, -0.212, 14.593], [6.301, 9.158, 21.898], [6.306, 3.912, 21.899], [9.669, 6.413, 16.567], [6.192, -0.085, 18.053], [6.301, 7.685, 20.506], [9.091, 3.569, 17.09], [1.052, 1.323, 20.801], [2.899, 6.055, 16.518], [1.052, 8.014, 22.322], [8.051, -0.044, 22.276], [8.961, 6.852, 11.848], [7.887, 8.191, 16.213], [9.801, 9.16, 21.899], [2.804, 2.435, 20.515], [9.803, 2.435, 20.513], [8.05, 8.015, 22.318], [4.556, 2.765, 22.326], [4.608, 9.164, 18.472], [1.051, 6.339, 18.547], [4.465, 6.335, 18.646], [1.085, 3.959, 17.508], [4.549, -0.044, 22.271], [9.803, 7.685, 20.509], [2.803, 7.686, 20.509], [6.019, 9.064, 16.372], [8.052, 6.573, 20.794], [4.613, 7.702, 17.038], [7.953, 8.397, 11.288], [4.552, 6.574, 20.795], [2.804, 3.909, 21.901], [0.883, 9.019, 18.269], [1.054, 5.204, 22.27], [1.468, 3.243, 12.287], [6.189, 5.141, 18.238], [3.976, 0.661, 14.598], [4.785, 1.308, 18.756], [1.014, 7.624, 16.747], [2.834, 8.649, 16.776], [8.054, 2.766, 22.326], [8.033, 9.25, 17.957], [9.8, 5.156, 20.314], [1.705, 7.403, 14.792], [8.053, 1.323, 20.801], [9.959, 1.013, 16.411], [1.052, 2.763, 22.329], [2.795, -0.093, 20.315], [2.879, 0.945, 16.917], [2.803, 5.158, 20.315], [9.798, -0.093, 20.316], [9.849, -0.109, 18.13], [4.552, 8.014, 22.322], [6.3, -0.092, 20.315], [2.781, 4.885, 18.131], [2.042, 2.517, 15.153], [1.05, -0.045, 22.273], [6.304, 5.158, 20.312], [6.306, 2.436, 20.512], [2.801, 9.161, 21.9], [8.731, 5.405, 14.692], [2.936, 6.485, 15.012], [9.407, 2.925, 11.925], [2.307, 0.133, 12.027], [8.047, 9.621, 14.674], [5.357, 1.03, 15.132], [2.067, 5.695, 13.004], [4.361, 3.815, 17.778], [8.023, 2.595, 17.751], [9.964, 8.892, 16.17], [3.244, 9.095, 13.808], [5.256, 2.441, 17.686], [1.162, 6.992, 13.314], [0.712, 9.682, 10.219], [0.981, 1.006, 18.745], [6.804, 9.908, 13.79]]}, "run_times": ["melt and quench of 2 cells with the learned potential PET-MAD, 64 runs (160 atoms): 3,147 to 11,234 s each on 4 vCPUs (AMD EPYC, Intel Xeon).", "r²SCAN relaxation, 128 runs (160 atoms): 100 to 1,109 s each on 16 vCPUs (AMD EPYC, Intel Xeon).", "HSE06 single point, 4 runs (160 atoms): 388 to 697 s each on 16 vCPUs (AMD EPYC, Intel Xeon)."]}